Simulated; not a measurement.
{"material": "ScNi₂ on AlGaN₂(10-10)", "family": "contacts to nitride semiconductors", "design": {"semiconductor": "AlGaN2", "face": "(10-10)", "contact": "ScNi2"}, "name": "ScNi₂ on AlGaN₂(10-10)", "semiconductor": "AlGaN2", "semiconductor_face": "(10-10)", "contact": "ScNi2", "contact_structure": "relaxed from COD 1522484", "contact_space_group": "Fd-3m", "spin": "none, so any magnetic order is left out", "terminating_element": null, "segregated_element": null, "method": "Periodic cells of alternating semiconductor and contact, each with two interfaces and its own orientation of the contact, which takes the strain. The learned potential PET-MAD chose each cell's endings and arrangement. Our DFT code then relaxed all but the semiconductor's middle in r²SCAN (PAW, 480 eV). A barrier joins r²SCAN's Fermi level to the bulk's HSE06 band edges through the electrostatic potential in that middle, with spin–orbit coupling in the valence edge. It is the named face's, and the interface energy is the mean of that face's and the opposite one's. The interface energy is against the bulk semiconductor and the strained contact, whose strain energy is the learned potential's, at the chemical potentials given, which are in the middle of any range that is left free, and against the pure element for any added atoms. That with no reservoir has each cell at the potentials that favour it least, of those that the two crystals allow with the difference between the two mixed elements held as given. A relaxation has settled once its forces are under 0.12 eV/Å and the next step promises under 0.03 eV, or once they are under 0.35 eV/Å and two steps have gained under 0.03 eV.", "check_against_measurements": {"summary": "This method failed its comparison with measurements on such contacts. Against published electron barriers of 13 contacts on GaN and AlN, it was 1.16 eV off (root mean square), though studies of n-type and p-type layers differ by more than that among themselves. Within one study, the difference between two contacts was 1.00 eV off, which is worse than the 0.42 eV of predicting none. AlGaN₂, BN, most compounds and interface energies are unchecked. That comparison came before the search was made to favour stoichiometric faces, and a rerun of most of its cases was still worse than predicting none. The calculated gaps of GaN and AlN are 3.15 and 5.61 eV, against a measured 3.43 (Liu et al., MRS Proceedings) and 6.02 (Physical Review B 82, 075208, 2010). So these values are this method's, and aren't known to be a real contact's.", "properties": {}}, "notes": ["this face is nonpolar, but the ordered crystal's two sides differ, so the barrier is one side's, and is rough, as the potential's slope in the semiconductor's middle is followed in a straight line to the face", "every interface is clean and at 0 K; the search lets the outer 3 to 4 Å of each crystal mix, which for a reactive metal can take up most or all of the contact, as that may be only 11 Å thick", "the search is short and can miss the lowest arrangement, and the barriers have no image lowering or band bending", "the k-mesh is shifted to leave out the zone's centre, so states at a band's very edge aren't sampled; a negative barrier means that the Fermi level lies in the band, and its size is rough", "VASP supplied the band edges' small steps from the k-mesh to the true extrema, and the spin–orbit shift", "the two mixed elements' chemical potentials differ as the energies of formation of AlN and GaN do, or as nearly as the contact allows", "in choosing the cells, any more or less N than a stoichiometric face has was priced at whichever end of the semiconductor's range of chemical potentials favours it least", "AlGaN₂ is an ordered crystal, which stands for the alloy with equal parts"], "caution": "Some of these results are doubtful; see the notes after them.", "electron_barrier_eV": 2.1, "hole_barrier_eV": 2.08, "hse06_band_gap_eV": 4.18, "interface_energy_J_per_m2": 0.24, "interface_energy_with_no_reservoir_J_per_m2": 0.79, "values_are": "means over the cells", "cells_without_a_result": 0, "barrier_standard_error_eV": 0.27, "barrier_standard_error_is": "from the 0.27 eV by which such a contact's cells usually scatter", "chemical_potentials_against_the_elements_eV": {"Al": -2.6, "Ga": -0.65, "N": -0.65, "Sc": -0.75, "Ni": -0.38}, "cells": [{"contact_face": "(100)", "contact_strains_percent": [5.3, -2.6], "area_angstrom2": 48.1, "formula": "Al24Ga26N51Ni29Sc18", "electron_barrier_eV": 2.1, "hole_barrier_eV": 2.08, "interface_energy_J_per_m2": 0.24, "rough_electron_barrier_at_the_opposite_face_eV": 0.87, "k_mesh": [6, 4, 1], "largest_force_eV_per_angstrom": 0.113, "relaxation_settled": true, "thickest_mixed_layer_angstrom": 1.7, "contact_atoms": 47, "contact_atoms_over_3.6_angstrom_from_the_semiconductors": 28, "structure_from_the_learned_potential": {"lattice_angstrom": [[0.0, 5.098, 0.0], [-9.436, 0.0, 0.0], [-3.954, -2.517, 36.86]], "species": ["Ni", "Ni", "Ni", "Ni", "Sc", "Sc", "Ni", "Ni", "Ni", "Ni", "Sc", "Sc", "Ni", "Ga", "Ga", "Ga", "N", "N", "N", "Sc", "Al", "N", "N", "N", "Al", "Al", "N", "Ga", "Ga", "N", "N", "Ga", "Al", "N", "Al", "N", "Al", "N", "Ga", "N", "Ga", "N", "Ga", "N", "Al", "N", "Al", "N", "Al", "N", "Ga", "N", "Ga", "N", "Ga", "N", "Al", "N", "Al", "N", "Al", "N", "Ga", "N", "Ga", "N", "Ga", "N", "Al", "N", "Al", "N", "Al", "N", "Ga", "N", "Ga", "N", "Ga", "N", "Al", "N", "Al", "N", "Al", "N", "Ga", "N", "Ga", "N", "Ga", "N", "Al", "Al", "N", "N", "Al", "N", "N", "Ga", "N", "N", "Ga", "Ga", "Al", "N", "Al", "N", "N", "Al", "N", "N", "N", "Ga", "Sc", "Sc", "Sc", "Ga", "Ni", "Ni", "Ni", "Ni", "Sc", "Sc", "Ni", "Ni", "Ni", "Ni", "Sc", "Sc", "Ni", "Ni", "Ni", "Ni", "Sc", "Sc", "Ni", "Ni", "Ni", "Ni", "Sc", "Sc", "Ni", "Ni", "Ni", "Ni", "Sc", "Sc"], "cartesian_positions_angstrom": [[-7.079, 4.296, -14.477], [-2.359, 4.297, -14.48], [-2.413, 1.758, -14.442], [-7.024, 1.758, -14.441], [-4.719, 0.438, -13.959], [0.0, 0.502, -13.551], [-1.172, 2.941, -12.794], [-8.264, 2.938, -12.788], [-5.916, 3.211, -12.678], [-3.518, 3.208, -12.678], [-6.457, 0.758, -11.652], [-2.982, 0.754, -11.652], [-9.436, 4.415, -11.296], [-2.109, 3.42, -10.675], [-7.325, 3.422, -10.672], [-4.716, 2.768, -10.588], [-4.719, 0.789, -10.439], [-1.496, 0.286, -10.353], [-7.938, 0.286, -10.351], [-9.434, 1.728, -10.339], [-4.717, 0.072, -8.689], [-4.719, 3.272, -8.693], [-1.562, 3.134, -8.703], [-7.875, 3.133, -8.701], [-1.59, 5.04, -8.511], [-7.845, 5.04, -8.509], [-9.437, 0.58, -7.704], [-3.165, 2.528, -7.758], [-6.272, 2.528, -7.757], [-3.156, 0.571, -7.71], [-6.279, 0.572, -7.709], [-0.001, 2.552, -7.666], [-6.277, 0.002, -5.888], [-6.295, 3.203, -5.941], [-3.158, 0.002, -5.889], [-3.141, 3.203, -5.942], [-9.436, 0.018, -5.855], [-9.437, 3.227, -5.909], [-7.864, 2.55, -4.994], [-7.864, 0.584, -4.994], [-4.718, 2.55, -4.994], [-4.718, 0.584, -4.994], [-1.573, 2.55, -4.994], [-1.573, 0.584, -4.994], [-4.718, 0.012, -3.178], [-4.718, 3.217, -3.178], [-1.573, 0.012, -3.178], [-1.573, 3.217, -3.178], [-7.864, 0.012, -3.178], [-7.864, 3.217, -3.178], [-6.291, 2.55, -2.27], [-6.291, 0.584, -2.27], [-3.145, 2.55, -2.27], [-3.145, 0.584, -2.27], [-9.436, 2.55, -2.27], [-9.436, 0.584, -2.27], [-3.145, 0.012, -0.454], [-3.145, 3.217, -0.454], [-9.436, 0.012, -0.454], [-9.436, 3.217, -0.454], [-6.291, 0.012, -0.454], [-6.291, 3.217, -0.454], [-4.718, 2.55, 0.454], [-4.718, 0.584, 0.454], [-1.573, 2.55, 0.454], [-1.573, 0.584, 0.454], [-7.864, 2.55, 0.454], [-7.864, 0.584, 0.454], [-1.573, 0.012, 2.27], [-1.573, 3.217, 2.27], [-7.864, 0.012, 2.27], [-7.864, 3.217, 2.27], [-4.718, 0.012, 2.27], [-4.718, 3.217, 2.27], [-3.145, 2.55, 3.178], [-3.145, 0.584, 3.178], [-9.436, 2.55, 3.178], [-9.436, 0.584, 3.178], [-6.291, 2.55, 3.178], [-6.291, 0.584, 3.178], [-9.436, 0.012, 4.994], [-9.436, 3.217, 4.994], [-6.291, 0.012, 4.994], [-6.291, 3.217, 4.994], [-3.145, 0.012, 4.994], [-3.145, 3.217, 4.994], [-1.571, 2.556, 5.918], [-1.575, 0.586, 5.925], [-7.867, 2.552, 5.892], [-7.87, 0.591, 5.887], [-4.715, 2.555, 5.9], [-4.711, 0.591, 5.891], [-7.887, 5.113, 7.682], [-4.692, 5.115, 7.688], [-7.874, 3.22, 7.705], [-4.708, 3.221, 7.722], [-1.576, 5.114, 7.749], [-1.568, 3.213, 7.749], [-6.287, 0.609, 8.52], [-6.3, 2.565, 8.606], [0.006, 0.589, 8.65], [-3.161, 0.592, 8.676], [-9.419, 2.557, 8.661], [-3.146, 2.563, 8.662], [-6.3, 5.103, 10.252], [-6.331, 3.238, 10.417], [-9.371, 5.111, 10.472], [-3.141, 3.232, 10.479], [-9.359, 3.226, 10.479], [-3.198, 5.119, 10.508], [-7.774, 0.596, 11.301], [-1.558, 0.531, 11.369], [-4.854, 0.506, 11.436], [-7.845, 2.59, 11.507], [-4.74, 2.67, 11.6], [-1.524, 2.643, 11.609], [-6.454, 0.266, 12.876], [-1.579, 0.071, 13.265], [-7.397, 2.962, 13.901], [-2.758, 3.128, 13.987], [-0.254, 3.172, 14.002], [-5.038, 3.044, 14.158], [-3.951, 0.524, 14.718], [-8.711, 0.555, 14.839], [-1.571, 1.735, 15.499], [-6.337, 1.742, 15.629], [-6.366, 4.336, 15.631], [-1.57, 4.301, 15.67], [-3.942, 3.067, 16.455], [-8.651, 3.08, 16.455], [-0.416, 0.54, 17.309], [-5.132, 0.509, 17.31], [-2.782, 0.541, 17.285], [-7.494, 0.514, 17.336], [-1.596, 3.075, 18.159], [-6.298, 3.067, 18.206], [-8.674, 1.791, 18.995], [-3.951, 1.813, 19.011], [-8.682, 4.347, 19.0], [-3.943, 4.36, 19.016], [-1.607, 0.531, 19.825], [-6.3, 0.523, 19.835], [-7.479, 3.062, 20.651], [-2.778, 3.088, 20.725], [-0.432, 3.061, 20.655], [-5.127, 3.09, 20.729], [-8.674, 0.491, 21.616], [-3.95, 0.521, 21.641]]}, "structure_relaxed_in_r2scan": {"lattice_angstrom": [[0.0, 5.098, 0.0], [-9.436, 0.0, 0.0], [-3.939, -2.523, 36.853]], "species": ["Ni", "Ni", "Ni", "Ni", "Sc", "Sc", "Ni", "Ni", "Ni", "Ni", "Sc", "Sc", "Ni", "Ga", "Ga", "Ga", "N", "N", "N", "Sc", "Al", "N", "N", "N", "Al", "Al", "N", "Ga", "Ga", "N", "N", "Ga", "Al", "N", "Al", "N", "Al", "N", "Ga", "N", "Ga", "N", "Ga", "N", "Al", "N", "Al", "N", "Al", "N", "Ga", "N", "Ga", "N", "Ga", "N", "Al", "N", "Al", "N", "Al", "N", "Ga", "N", "Ga", "N", "Ga", "N", "Al", "N", "Al", "N", "Al", "N", "Ga", "N", "Ga", "N", "Ga", "N", "Al", "N", "Al", "N", "Al", "N", "Ga", "N", "Ga", "N", "Ga", "N", "Al", "Al", "N", "N", "Al", "N", "N", "Ga", "N", "N", "Ga", "Ga", "Al", "N", "Al", "N", "N", "Al", "N", "N", "N", "Ga", "Sc", "Sc", "Sc", "Ga", "Ni", "Ni", "Ni", "Ni", "Sc", "Sc", "Ni", "Ni", "Ni", "Ni", "Sc", "Sc", "Ni", "Ni", "Ni", "Ni", "Sc", "Sc", "Ni", "Ni", "Ni", "Ni", "Sc", "Sc", "Ni", "Ni", "Ni", "Ni", "Sc", "Sc"], "cartesian_positions_angstrom": [[-7.091, 4.302, -14.497], [-2.345, 4.3, -14.501], [-2.409, 1.764, -14.457], [-7.03, 1.759, -14.457], [-4.715, 0.415, -14.013], [-0.003, 0.48, -13.563], [-1.162, 2.915, -12.8], [-8.273, 2.912, -12.799], [-5.894, 3.24, -12.689], [-3.541, 3.243, -12.688], [-6.436, 0.786, -11.654], [-3.0, 0.787, -11.652], [-9.436, 4.454, -11.284], [-2.115, 3.433, -10.719], [-7.32, 3.432, -10.718], [-4.718, 2.806, -10.586], [-4.718, 0.806, -10.418], [-1.513, 0.298, -10.352], [-7.921, 0.297, -10.352], [-9.435, 1.745, -10.382], [-4.718, 0.079, -8.683], [-4.718, 3.281, -8.665], [-1.557, 3.14, -8.696], [-7.879, 3.14, -8.696], [-1.587, 5.041, -8.523], [-7.849, 5.041, -8.523], [-9.436, 0.582, -7.696], [-3.158, 2.535, -7.767], [-6.278, 2.535, -7.767], [-3.153, 0.58, -7.7], [-6.283, 0.58, -7.7], [-0.0, 2.554, -7.676], [-6.279, 0.003, -5.896], [-6.296, 3.204, -5.93], [-3.157, 0.003, -5.896], [-3.14, 3.204, -5.93], [-9.436, 0.019, -5.867], [-9.436, 3.225, -5.901], [-7.864, 2.55, -4.994], [-7.864, 0.584, -4.994], [-4.718, 2.55, -4.994], [-4.718, 0.584, -4.994], [-1.573, 2.55, -4.994], [-1.573, 0.584, -4.994], [-4.718, 0.012, -3.178], [-4.718, 3.217, -3.178], [-1.573, 0.012, -3.178], [-1.573, 3.217, -3.178], [-7.864, 0.012, -3.178], [-7.864, 3.217, -3.178], [-6.291, 2.55, -2.27], [-6.291, 0.584, -2.27], [-3.145, 2.55, -2.27], [-3.145, 0.584, -2.27], [-9.436, 2.55, -2.27], [-9.436, 0.584, -2.27], [-3.145, 0.012, -0.454], [-3.145, 3.217, -0.454], [-9.436, 0.012, -0.454], [-9.436, 3.217, -0.454], [-6.291, 0.012, -0.454], [-6.291, 3.217, -0.454], [-4.718, 2.55, 0.454], [-4.718, 0.584, 0.454], [-1.573, 2.55, 0.454], [-1.573, 0.584, 0.454], [-7.864, 2.55, 0.454], [-7.864, 0.584, 0.454], [-1.573, 0.012, 2.27], [-1.573, 3.217, 2.27], [-7.864, 0.012, 2.27], [-7.864, 3.217, 2.27], [-4.718, 0.012, 2.27], [-4.718, 3.217, 2.27], [-3.145, 2.55, 3.178], [-3.145, 0.584, 3.178], [-9.436, 2.55, 3.178], [-9.436, 0.584, 3.178], [-6.291, 2.55, 3.178], [-6.291, 0.584, 3.178], [-9.436, 0.012, 4.994], [-9.436, 3.217, 4.994], [-6.291, 0.012, 4.994], [-6.291, 3.217, 4.994], [-3.145, 0.012, 4.994], [-3.145, 3.217, 4.994], [-1.572, 2.554, 5.922], [-1.575, 0.586, 5.918], [-7.867, 2.55, 5.895], [-7.87, 0.591, 5.879], [-4.716, 2.553, 5.906], [-4.711, 0.592, 5.885], [-7.889, 5.109, 7.683], [-4.697, 5.113, 7.691], [-7.877, 3.218, 7.699], [-4.712, 3.22, 7.722], [-1.579, 5.112, 7.752], [-1.574, 3.214, 7.744], [-6.291, 0.607, 8.513], [-6.306, 2.56, 8.611], [0.004, 0.588, 8.638], [-3.163, 0.592, 8.665], [-9.425, 2.552, 8.657], [-3.149, 2.558, 8.666], [-6.307, 5.104, 10.253], [-6.346, 3.24, 10.41], [-9.376, 5.114, 10.469], [-3.148, 3.23, 10.476], [-9.373, 3.227, 10.461], [-3.205, 5.123, 10.505], [-7.778, 0.603, 11.288], [-1.562, 0.541, 11.352], [-4.859, 0.523, 11.406], [-7.869, 2.597, 11.517], [-4.754, 2.686, 11.592], [-1.523, 2.653, 11.615], [-6.457, 0.327, 12.872], [-1.58, 0.1, 13.257], [-7.391, 2.959, 13.887], [-2.764, 3.162, 13.974], [-0.217, 3.233, 13.977], [-5.021, 3.038, 14.159], [-3.929, 0.529, 14.766], [-8.732, 0.58, 14.855], [-1.558, 1.765, 15.491], [-6.333, 1.736, 15.601], [-6.36, 4.332, 15.605], [-1.56, 4.336, 15.65], [-3.922, 3.07, 16.475], [-8.648, 3.101, 16.471], [-0.411, 0.557, 17.31], [-5.128, 0.51, 17.296], [-2.768, 0.556, 17.281], [-7.472, 0.51, 17.31], [-1.586, 3.076, 18.167], [-6.276, 3.063, 18.215], [-8.655, 1.784, 18.978], [-3.938, 1.805, 19.002], [-8.67, 4.353, 18.975], [-3.927, 4.371, 18.997], [-1.594, 0.532, 19.826], [-6.289, 0.521, 19.836], [-7.458, 3.067, 20.615], [-2.768, 3.082, 20.712], [-0.42, 3.064, 20.618], [-5.109, 3.085, 20.713], [-8.662, 0.469, 21.603], [-3.938, 0.499, 21.623]]}}], "notes_on_the_results": {"notes": ["in its cell the two crystals have mixed, so the interface isn't abrupt: the barrier there is that of the mixed layer found, and not of the contact's own crystal and face, and the interface energy includes the heat of that reaction, as far as this thin cell and short search let it go", "the search could add or remove atoms at the chemical potentials given, as if from a reservoir, and the interface energy includes what that gained; had the two crystals been their only source, with pure elements left over or the alloy's proportions shifted, the same cells would give 0.79 J/m², or less if those elements reacted in turn"]}, "run_times": ["structure search with the learned potential PET-MAD (148 atoms): 1,034 s on 16 vCPUs (AMD EPYC).", "r²SCAN relaxation in our DFT code (148 atoms): 238 s on 16 vCPUs (Intel Xeon).", "r²SCAN single point in our DFT code (148 atoms): 1,141 s on 16 vCPUs (AMD EPYC)."]}